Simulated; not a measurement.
{"formula": "LaMn3Ga4O12", "space_group": "Im-3", "property": "magnetocrystalline anisotropy and orbital moments", "method": {"name": "r²SCAN with spin–orbit coupling, by second variation with a local stand-in for r²SCAN's exchange–correlation kernel in the spins' response", "program": "dft", "known_error": "Our tests hardly cover such a crystal, and so don't give its error."}, "notes": ["In the calculated order, spins are opposed in all of the Mn–Mn pairs at 3.71 Å and in none at 5.24 Å. The real crystal's pattern can be another.", "Spin–orbit coupling is added to the collinear state by second variation. In r²SCAN the spin moments within atomic spheres are Mn ±3.30 μB. This calculation leaves out the U, so its moments and gap differ from the ground state's. Without spin–orbit coupling, and on a rough k-mesh, the gap is about 3.0 eV.", "The crystal and its order are cubic, so to second order in the coupling no direction is favoured. The fourth-order constant that is left isn't calculated.", "Orbital moments are means over a site's atoms, within atomic spheres, in second variation, and positive where parallel to the atom's spin.", "The finest k-mesh has 27 points, with 220 empty bands and a smearing of 0.05 eV.", "The remaining notes are on the crystal's structure and ground state.", "In our tests on oxides, the gap in r²SCAN with a U missed measured ones by 0.5 eV on average, and was about as often too wide as too narrow.", "r²SCAN+U can choose the wrong magnetic order, or give one to a crystal that really has none."], "caution": "Some of these results are doubtful; see the notes after them.", "values": {"anisotropy_constant_MJ_per_m3": null, "orbital_moments_μB": {"spins along a": {"Mn": -0.01}}}, "structure": {"cell": {"a": 7.416}, "sites": [["La", "2a", 0, 0, 0], ["Mn", "6b", 0, 0.5, 0.5], ["Ga", "8c", 0.25, 0.25, 0.25], ["O", "24g", 0, 0.1767, 0.3096]], "relaxed_in": "r²SCAN+U (U = 1.7 eV on Mn)", "starting_structure": "a calculated one from the Alexandria database"}, "ground_state": {"method": "r²SCAN+U", "program": "dft", "energy_above_hull_meV_per_atom": 16, "magnetic_order": "antiferromagnetic"}, "notes_on_the_results": {"notes": ["These values may be far off, even in sign, since it is an insulator whose Mn has 4 of one spin's d orbitals, and none of the other's, over 80% full."]}, "run_times": {"this_property": ["r²SCAN single point with force-theorem magnetic anisotropy (40 atoms, 3×3×3 k-mesh, spin-polarised): 39 s on 16 vCPUs (AMD EPYC)."]}}